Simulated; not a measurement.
{"formula": "CsAsH", "space_group": "C2/m", "property": "spin–orbit splittings at the band edges", "method": {"name": "r²SCAN with spin–orbit coupling", "program": "dft", "known_error": "In our tests on 11 semiconductors with no atom heavier than tellurium, r²SCAN's split-off energies were typically 5% under the measured ones (in Carrier and Wei, arXiv:cond-mat/0403409), while its gaps are usually too narrow, and its spin splittings have had only one test against measurement (Sakano et al., arXiv:1205.3005)."}, "notes": ["The bands, and so the gap, were made self-consistent with spin–orbit coupling, with no atom moved.", "The crystal has an inversion, which with time reversal keeps every level twofold, so no band's spins are split.", "Coordinates of k are in the reciprocal axes of the conventional cell."], "caution": "The crystal's structure or ground state is in some doubt; see the notes after the results.", "values": {"r²SCAN_gap_without_the_coupling_eV": 0.86, "r²SCAN_gap_with_the_coupling_eV": 0.87, "valence_top_at": "zone-boundary point k = (1, 0, 0)", "conduction_bottom_at": "zone-boundary point k = (1, 0, 0)", "valence_spin_splitting_meV": 0, "valence_spin_splitting_coefficient_α_eV_Å": 0, "conduction_spin_splitting_meV": 0, "conduction_spin_splitting_coefficient_α_eV_Å": 0}, "structure": {"cell": {"a": 11.825, "b": 5.692, "c": 4.951, "beta": 94.43}, "sites": [["Cs", "4i", 0.1334, 0, 0.3062], ["As", "4i", 0.4241, 0, 0.1595], ["H", "4i", 0.331, 0, 0.923]], "relaxed_in": "r²SCAN+rVV10", "starting_structure": "a calculated one from the Alexandria database"}, "ground_state": {"method": "r²SCAN+rVV10", "program": "dft", "energy_above_hull_meV_per_atom": 7, "magnetic_order": "none"}, "notes_on_the_results": {"notes": ["Without the coupling, neither edge is a threefold level that lies clear of the other bands, so no split-off energy is given.", "The remaining notes are on the crystal's structure and ground state.", "At its size, the gap in r²SCAN+rVV10 is typically 20 to 40% too narrow, by our tests, and can be under half the real one."]}, "run_times": {"this_property": ["r²SCAN single point, 2 runs (6 atoms): 3 s (60 k-points) and 5 s (240 k-points) on 4 vCPUs (AMD EPYC).", "r²SCAN single point with band energies (6 atoms, 144 k-points, bands at 229 k-points): 5 s on 16 vCPUs (AMD EPYC).", "r²SCAN single point with band energies (6 atoms, 144 k-points, bands at 5 k-points): 6 s on 4 vCPUs (AMD EPYC).", "r²SCAN+SOC single point with band energies (6 atoms, 90 k-points, with a search for the band edges over many further k-points): 14 s on 16 vCPUs (Intel Xeon).", "Together these used 6.0 vCPU-minutes."]}}